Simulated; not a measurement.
{"formula": "Y5Ni2Bi", "space_group": "I4/mcm", "property": "Bader charges", "method": {"name": "r²SCAN, with Bader's analysis of the density", "program": "our DFT code", "known_error": "In our tests on over 100 crystals, our DFT code's and VASP's mean charges of an element differed by 0.01 e in the median, and by about 0.3 e at most, in perchlorates, where our DFT code's match a calculation with all the electrons."}, "notes": ["A Bader charge is not an oxidation state: in a salt it's usually smaller, and in an alloy it also counts how the atoms share the space.", "Our own script averages the atoms' charges, and gives any maximum of the density on a bond between two like atoms of a non-metal or metalloid to those atoms.", "Electrons between the atoms, as in an electride, count as an atom's unless the density has a maximum there.", "The values leave out spin–orbit coupling."], "structure": {"cell": {"a": 7.719, "c": 13.444}, "sites": [["Y", "4c", 0, 0, 0], ["Y", "16l", 0.1554, 0.6554, 0.1343], ["Ni", "8h", 0.3681, 0.8681, 0], ["Bi", "4a", 0, 0, 0.25]], "relaxed_in": "r²SCAN", "starting_structure": "a calculated one from the Materials Project"}, "values": {"mean_charges_e": {"Y": 1.29, "Ni": -2.17, "Bi": -2.11}, "mean_basin_volumes_Å3": {"Y": 19.8, "Ni": 28.8, "Bi": 43.9}}, "ground_state": {"method": "r²SCAN", "program": "our DFT code", "energy_above_hull_meV_per_atom": 24, "magnetic_order": "none"}, "run_times": {"this_property": ["Our DFT code, r²SCAN single point with Bader charges (16 atoms, 245 k-points): 45 s on 4 vCPUs (AMD EPYC)."]}}